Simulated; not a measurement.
{"formula": "NpO3F2", "space_group": "C2/m", "property": "refractive index and optical absorption", "method": {"name": "r²SCAN+rVV10 by independent particles, moved to HSE06's gap, without excitons, local fields, phonons or spin–orbit coupling", "program": "dft", "known_error": "In our tests on 54 crystals with direct gaps over 1.2 eV, it missed the refractive index measured below the gap by 3% on average, while Abbe numbers were about a quarter too high, and absorption near the edge was often only half the measured."}, "notes": ["Local fields, which are strong in an O–O pair, would lower the index most along its bond, and can halve the birefringence.", "The onsets share the error of HSE06's gap. In our three tests on gaps that end in an empty f level, HSE06 without spin–orbit coupling lay 0 to 1.1 eV above the measured optical gap.", "Coordinates of k are in the reciprocal axes of the conventional cell.", "The remaining notes are on the crystal's structure and ground state.", "Where empty 5f levels set the gap, that in r²SCAN+rVV10 can be far narrower than a hybrid functional's, and we haven't tested it against measurement.", "With spin–orbit coupling a gap in r²SCAN+rVV10 is usually too narrow, so it needn't be nearer the real one than the gap without."], "caution": "Some of these results are doubtful; see the notes after them.", "structure": {"cell": {"a": 14.846, "b": 4.479, "c": 5.976, "beta": 92.9}, "sites": [["Np", "4i", 0.1474, 0, 0.2385], ["O", "4i", 0.0087, 0, 0.1108], ["O", "4i", 0.1007, 0, 0.4988], ["O", "4i", 0.1848, 0, 0.9664], ["F", "4i", 0.2773, 0, 0.3767], ["F", "4i", 0.3676, 0, 0.7929]], "relaxed_in": "r²SCAN+rVV10", "starting_structure": "a calculated one from the Alexandria database"}, "values": {"refractive_index_at_long_wavelengths": 2.01, "electronic_permittivity": 4.16, "refractive_index_at_589_nm": 2.4, "refractive_index_at_589_nm_by_polarisation": {"along b": 1.73, "at 32° from c": 1.98, "at 35° from a": 3.49}, "birefringence_at_long_wavelengths": 0.851, "birefringence_at_589_nm": 1.753, "abbe_number": null, "onset_of_direct_absorption_at_1_per_μm_eV": 2.18, "onset_above_band_gap_eV": 0.0, "onset_of_direct_absorption_at_10_per_μm_eV": 2.75, "direct_absorption_at_589_nm_per_μm": 0, "efficiency_of_an_ideal_solar_cell_0.5_μm_thick_by_direct_absorption_percent": 17.0}, "ground_state": {"method": "r²SCAN+rVV10", "program": "dft", "energy_above_hull_meV_per_atom": 210, "magnetic_order": "none"}, "notes_on_the_results": {"notes": ["Every transition is moved up by 1.27 eV, which makes the least direct gap 2.18 eV, as in HSE06. That is also its band gap, to within 0.02 eV.", "The transition across r²SCAN+rVV10's least direct gap, at the zone-boundary point k = (0.5, 0.5, 0), is weak: its Kane energy 2|p|²/m is 0.02 eV, as a mean over polarisations. No transition at that point up to 3.0 eV higher has a mean Kane energy of 1 eV.", "Some polarisation reaches 1 per μm at 2.18 eV, and at 3.80 eV all of them do, a spread of 1.62 eV. The first polarisation lies at 36° from a and the last at 36° from c, 86° apart. In between, the strongest absorption falls back to 0.10 per μm, at 2.66 eV.", "Up to 9 eV, the mean ε₂, smoothed by 0.1 eV, has 8 peaks, of which the lowest in energy and the most prominent are 1.5 at 2.3 eV, 11 at 2.9 eV, 2.0 at 5.5 eV and 3.2 at 6.9 eV.", "The mean index rises by 0.2166 from 656 to 486 nm, for an Abbe number of 6.5, which doesn't count, since the crystal absorbs at or near those wavelengths.", "The mean indices, the absorption, its onsets and the efficiency are from n and k averaged over the three principal polarisations, whose permittivities are the eigenvalues of the complex tensor. The electronic permittivity is the mean of those eigenvalues in the static limit, and so needn't be the mean index squared.", "Sunlight (AM1.5G) offers 11.1 mA/cm² above the band gap of 2.17 eV, of which a film 500 nm thick on a mirror, with no reflection at its front, absorbs 9.8. With only the radiative loss of a perfect absorber with that gap, a film's efficiency would be 17.0%. That is as uncertain as the absorption near the edge.", "At photon energies where a polarisation has a negative ε₁ and an ε₂ under 0.05, it reflects light and hardly absorbs it, so its k counts as zero in the absorption, the onsets and the efficiency.", "The shift exceeds the gap that it corrects, so the strength of the absorption near the edge is uncertain. Local fields would lower the index and the absorption most for light polarised perpendicular to its chains. With an empty 5f shell, the real absorption can begin far under HSE06's gap. UO₃'s begins about 1 eV under it (Wei et al., Chem. Sci. 16, 6744, 2025), and uranyl salts absorb from 2.5 eV (Skrodzki et al., Sci. Rep. 8, 11629, 2018), though our HSE06 gives UO₂F₂ a gap of 5.0 eV. If p, d or f levels of Np form a band edge, spin–orbit coupling mixes them, which can brighten a weak or forbidden transition, though not one that parity forbids, and can shrink the spread between polarisations. r²SCAN+rVV10 misplaces the f levels of Np, so the transitions from or to them are unreliable.", "Spin–orbit coupling, which is left out, narrows the least direct gap by 0.38 eV, and may move the onsets by as much. The absorption at 589 nm could then be much stronger. A solar cell's efficiency could be far from this one.", "The remaining notes are on the crystal's structure and ground state.", "The crystal's relaxation began in space group P-1 with 12 atoms in the primitive cell, and ended within 0.03 Å of the higher symmetry of space group C2/m."]}, "run_times": {"this_property": ["HSE06 single point with band energies (12 atoms, 90 k-points, bands at 6 k-points): 3.8 min on 16 vCPUs (Intel Xeon).", "r²SCAN+rVV10 single point with independent-particle optics, 2 runs (12 atoms, 168 k-points): 34 s (1 k-point for the optics, 41 empty bands) and 2.4 min (65 empty bands, k·p interpolation between the k-points) on 16 vCPUs (Intel Xeon).", "Together these used 1.8 vCPU-hours."]}}